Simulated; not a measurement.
{"formula": "Pb2NbO2(SeO3)2Br", "space_group": "P2_1", "property": "orbital make-up of the electronic states", "method": {"name": "r²SCAN, with Löwdin's projections of the states", "program": "our DFT code", "known_error": "In our tests on 61 crystals, our DFT code and VASP agreed within 0.05 eV on a centre and 1 point on a share nine times in ten, but another choice of orbitals often changes a share by 10 to 60% of itself, and typically moves a centre by 0.1 eV, or by 0.3 for an early metal's d and 0.7 for a metal's p."}, "notes": ["Our DFT code projects the states on free atoms' orbitals, made orthogonal by Löwdin's method, and our own script averages over energy, so counts and shares are approximate.", "A shell's centre is the mean energy of the middle 80% of its filled states, over all its element's atoms, and its marks are the means around their 10% and 90% points. Its count includes its share of the bonds, so a formally empty shell has one too.", "What a shell has below the lowest energy that is counted, as in the 2s bands of N, O and F, is left out, so its count can be short.", "Energies are from the valence-band top, and states are counted down to −12 eV, or −17 for Pb 6s. A shell may have gaps between its marks, so its centre is a mean and needn't be a level. Weight in a distant band can pull a mark far out, and the centre too.", "The shares of the highest filled and the lowest empty state are means over any states that are degenerate with them. Those within 0.3 eV can differ, since a flatter band nearby can outweigh that state.", "The rest of the states lies in shells that aren't named, such as most elements' outer s, or in no orbital, as between the atoms. Most metals' empty p shells aren't projected on, so their neighbours' counts and shares take in part of that weight.", "These states are calculated without spin–orbit coupling, which would split Br 4p, Pb 6p and Se 4p.", "The remaining notes are on the crystal's structure and ground state.", "The gap in r²SCAN is typically 20 to 30% too narrow, by our tests."], "values": {"filled_shells": {"Pb 6s": {"electrons_per_atom": 1.9, "centre_eV": -5.62, "lower_mark_eV": -7.2, "upper_mark_eV": -0.8}, "Pb 6p": {"electrons_per_atom": 0.9, "centre_eV": -2.85, "lower_mark_eV": -5.7, "upper_mark_eV": -1.1}, "Nb 4d": {"electrons_per_atom": 2.6, "centre_eV": -3.91, "lower_mark_eV": -6.0, "upper_mark_eV": -2.1}, "Se 4p": {"electrons_per_atom": 2.1, "centre_eV": -5.03, "lower_mark_eV": -6.7, "upper_mark_eV": -1.4}, "Br 4p": {"electrons_per_atom": 5.4, "centre_eV": -1.26, "lower_mark_eV": -2.9, "upper_mark_eV": -0.3}, "O 2p": {"electrons_per_atom": 4.8, "centre_eV": -2.88, "lower_mark_eV": -6.1, "upper_mark_eV": -1.0}}, "shares_within_0.3_eV_of_the_valence_band_top_percent": {"Br 4p": 42, "O 2p": 35, "Pb 6s": 16, "Se 4p": 2, "Pb 6p": 1, "Nb 4d": 1, "the rest": 4}, "shares_within_0.3_eV_of_the_conduction_band_bottom_percent": {"Nb 4d": 84, "O 2p": 9, "Se 4p": 3, "Pb 6p": 1, "the rest": 3}, "shares_of_the_highest_filled_state_percent": {"Br 4p": 53, "O 2p": 25, "Pb 6s": 19, "Pb 6p": 1, "Se 4p": 1, "the rest": 2}, "shares_of_the_lowest_empty_state_percent": {"Nb 4d": 85, "O 2p": 6, "Se 4p": 3, "Pb 6p": 2, "the rest": 3}}, "structure": {"cell": {"a": 8.697, "b": 5.462, "c": 10.855, "beta": 112.41}, "sites": [["Pb", "2a", 0.1844, 0, 0.1956], ["Pb", "2a", 0.316, 0.4385, 0.5233], ["Nb", "2a", 0.342, 0.4318, 0.9297], ["Se", "2a", 0.112, 0.9344, 0.7953], ["Se", "2a", 0.4839, 0.4342, 0.271], ["Br", "2a", 0.126, 0.9218, 0.4518], ["O", "2a", 0.0935, 0.3919, 0.2597], ["O", "2a", 0.1304, 0.2002, 0.8862], ["O", "2a", 0.1742, 0.7163, 0.9217], ["O", "2a", 0.3203, 0.3705, 0.1264], ["O", "2a", 0.3281, 0.4851, 0.7644], ["O", "2a", 0.4226, 0.6858, 0.3322], ["O", "2a", 0.438, 0.2099, 0.3652], ["O", "2a", 0.4729, 0.132, 0.9664]], "relaxed_in": "r²SCAN", "starting_structure": "a calculated one from the Open Quantum Materials Database"}, "ground_state": {"method": "r²SCAN", "program": "our DFT code", "energy_above_hull_meV_per_atom": 0, "magnetic_order": "none"}, "run_times": {"this_property": ["Our DFT code, r²SCAN single point with density of states (28 atoms, 45 k-points, 420-point k-mesh for the density of states): 3.4 min on 16 vCPUs (Intel Xeon)."]}}